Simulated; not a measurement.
{"material": "Zr₃Au on InAlP₂(001)", "family": "metallic compounds on III–V and II–VI semiconductors", "design": {"semiconductor": "InAlP2", "face": "(001)", "contact": "Zr3Au"}, "name": "Zr₃Au on InAlP₂(001)", "semiconductor": "InAlP2", "semiconductor_face": "(001)", "contact": "Zr3Au", "contact_structure": "relaxed from COD 1510331", "contact_space_group": "Pm-3n", "spin": "none, so any magnetic order is left out", "terminating_element": null, "segregated_element": null, "method": "Periodic cells of alternating semiconductor and contact, each with two interfaces and its own orientation of the contact, which takes the strain. The learned potential PET-MAD chose each cell's endings and arrangement. Our DFT code then relaxed all but the semiconductor's middle in r²SCAN (PAW, 480 eV). A barrier joins r²SCAN's Fermi level to the bulk's HSE06 band edges through the electrostatic potential in that middle, with spin–orbit coupling in the valence edge. It and the interface energy are means of the cell's two interfaces. The interface energy is against the bulk semiconductor and the strained contact, whose strain energy is the learned potential's, at the chemical potentials given, which are in the middle of any range that is left free, and against the pure element for any added atoms. That with no reservoir has each cell at the potentials that favour it least, of those that the two crystals allow with the difference between the two mixed elements held as given. A relaxation has settled once its forces are under 0.12 eV/Å and the next step promises under 0.03 eV, or once they are under 0.35 eV/Å and two steps have gained under 0.03 eV.", "check_against_measurements": {"summary": "This method failed its comparison with measurements on such contacts. Against 47 published barriers of cleanly laid contacts on III–V crystals, nearly all pure metals and two on an antimony-covered face, it was 0.30 eV off (root mean square), and 0.19 eV too low on average. The difference between two contacts on one crystal was 0.22 eV off, which is worse than the 0.17 eV of predicting none, though the difference between two semiconductors under one metal did beat that. These compounds, the ordered alloys and interface energies are unchecked. So these values are this method's, and aren't known to be a real contact's.", "properties": {}}, "notes": ["every interface is clean and at 0 K; the search lets the outer 3 to 4 Å of each crystal mix, which for a reactive metal can take up most or all of the contact, as that may be only 11 Å thick", "the search is short and can miss the lowest arrangement, and the barriers have no image lowering or band bending", "the k-mesh is shifted to leave out the zone's centre, so states at a band's very edge aren't sampled; a negative barrier means that the Fermi level lies in the band, and its size is rough", "VASP supplied the band edges' small steps from the k-mesh to the true extrema, and the spin–orbit shift", "the two mixed elements' chemical potentials differ as the energies of formation of InP and AlP do, or as nearly as the contact allows", "InAlP₂ is an ordered crystal, which stands for the alloy with equal parts"], "caution": "Some of these results are doubtful; see the notes after them.", "electron_barrier_eV": 1.08, "hole_barrier_eV": 1.15, "hse06_band_gap_eV": 2.23, "interface_energy_J_per_m2": -0.6, "interface_energy_with_no_reservoir_J_per_m2": -0.2, "values_are": "means over the cells", "cells_without_a_result": 0, "barrier_standard_error_eV": 0.14, "barrier_standard_error_is": "from the 0.14 eV by which such a contact's cells usually scatter", "chemical_potentials_against_the_elements_eV": {"In": -0.36, "Al": -1.1, "P": -0.36, "Zr": -0.26, "Au": -0.77}, "cells": [{"contact_face": "(100)", "contact_strains_percent": [3.0, 3.0], "area_angstrom2": 64.4, "formula": "Al15Au12In16P37Zr40", "electron_barrier_eV": 1.08, "hole_barrier_eV": 1.15, "interface_energy_J_per_m2": -0.6, "rough_electron_barriers_at_the_semiconductors_upper_and_lower_faces_from_the_field_in_its_middle_eV": [1.2, 0.96], "k_mesh": [4, 4, 1], "largest_force_eV_per_angstrom": 0.039, "relaxation_settled": true, "thickest_mixed_layer_angstrom": 1.9, "contact_atoms": 52, "contact_atoms_over_3.6_angstrom_from_the_semiconductors": 33, "structure_from_the_learned_potential": {"lattice_angstrom": [[8.024, 0.0, 0.0], [0.0, 8.024, 0.0], [0.56, -2.077, 40.826]], "species": ["Zr", "Zr", "Au", "Zr", "Au", "Zr", "Zr", "Zr", "P", "Zr", "P", "In", "P", "P", "P", "Zr", "Zr", "In", "In", "In", "P", "P", "P", "P", "Al", "Al", "Al", "Al", "P", "P", "P", "P", "In", "In", "In", "In", "P", "P", "P", "P", "Al", "Al", "Al", "Al", "P", "P", "P", "P", "In", "In", "In", "In", "P", "P", "P", "P", "Al", "Al", "Al", "Al", "P", "P", "P", "P", "In", "In", "In", "In", "P", "P", "P", "P", "Al", "Al", "Zr", "Al", "P", "P", "P", "P", "Zr", "Zr", "Zr", "Zr", "Zr", "Zr", "Au", "Au", "Zr", "Zr", "Zr", "Zr", "Au", "Au", "Zr", "Zr", "Zr", "Zr", "Au", "Au", "Zr", "Zr", "Zr", "Zr", "Zr", "Zr", "Zr", "Zr", "Au", "Au", "Zr", "Zr", "Zr", "Zr", "Au", "Au", "Zr", "Zr", "Zr", "Zr"], "cartesian_positions_angstrom": [[7.994, 0.517, -15.199], [4.008, 4.676, -14.865], [1.916, 2.643, -14.152], [6.969, 3.433, -14.152], [6.229, 6.601, -14.05], [2.791, 7.61, -13.737], [0.819, 5.578, -13.724], [5.109, 1.26, -13.635], [4.456, 6.166, -12.37], [0.233, 1.083, -12.171], [2.902, 1.76, -12.089], [4.863, 3.674, -11.938], [7.936, 3.827, -11.813], [1.352, 6.877, -11.497], [6.029, 0.535, -11.144], [6.708, 5.963, -10.802], [3.688, 7.928, -10.44], [1.88, 2.734, -9.774], [6.034, 2.627, -9.585], [2.06, 5.452, -9.436], [4.374, 6.096, -8.47], [7.858, 5.986, -8.328], [3.918, 1.894, -8.292], [8.03, 2.05, -8.169], [4.024, 4.036, -7.083], [8.025, 7.971, -7.025], [4.058, 7.958, -6.966], [7.992, 4.068, -6.918], [6.055, 0.001, -5.68], [5.968, 4.009, -5.684], [2.01, -0.024, -5.714], [2.037, 4.043, -5.716], [6.018, 6.018, -4.14], [6.018, 2.006, -4.14], [2.006, 6.018, -4.14], [2.006, 2.006, -4.14], [0.0, 6.018, -2.588], [0.0, 2.006, -2.588], [4.012, 6.018, -2.588], [4.012, 2.006, -2.588], [0.0, 0.0, -1.294], [8.024, 4.012, -1.294], [4.012, 8.024, -1.294], [4.012, 4.012, -1.294], [6.018, 0.0, 0.0], [6.018, 4.012, 0.0], [2.006, 0.0, 0.0], [2.006, 4.012, 0.0], [6.018, 6.018, 1.552], [6.018, 2.006, 1.552], [2.006, 6.018, 1.552], [2.006, 2.006, 1.552], [0.0, 6.018, 3.104], [0.0, 2.006, 3.104], [4.012, 6.018, 3.104], [4.012, 2.006, 3.104], [0.0, 0.0, 4.398], [8.024, 4.012, 4.398], [4.012, 8.024, 4.398], [4.012, 4.012, 4.398], [6.028, 0.016, 5.683], [6.038, 4.013, 5.682], [1.995, 0.02, 5.696], [1.986, 3.943, 5.714], [1.913, 6.0, 7.186], [6.17, 6.03, 7.222], [5.984, 2.023, 7.251], [2.002, 1.963, 7.363], [4.033, 5.93, 8.512], [7.932, 1.869, 8.86], [4.044, 2.162, 8.881], [0.052, 6.111, 8.913], [4.048, 7.997, 9.56], [7.92, 3.974, 9.832], [3.711, 5.492, 11.003], [7.489, 1.2, 11.159], [2.367, 7.873, 11.253], [5.97, 4.137, 11.247], [5.609, 7.604, 11.478], [1.751, 3.68, 11.486], [4.208, 2.192, 11.696], [0.261, 6.373, 11.709], [7.595, 3.487, 13.239], [1.529, 1.447, 13.254], [5.633, 5.547, 13.511], [3.602, 7.526, 13.572], [2.6, 4.564, 13.661], [6.555, 0.546, 13.684], [4.497, 2.481, 14.775], [0.513, 6.462, 14.767], [7.567, 1.492, 16.122], [3.516, 5.444, 16.178], [2.49, 0.5, 16.117], [6.568, 4.448, 16.1], [5.559, 7.498, 16.253], [1.497, 3.45, 16.171], [4.515, 2.459, 17.504], [0.517, 6.473, 17.504], [6.553, 0.486, 18.872], [2.505, 4.461, 18.871], [3.492, 7.474, 18.825], [7.522, 3.45, 18.897], [5.518, 5.44, 18.83], [1.496, 1.455, 18.91], [4.52, 2.462, 20.227], [0.51, 6.481, 20.215], [7.53, 1.475, 21.622], [3.522, 5.479, 21.576], [2.542, 0.449, 21.574], [6.522, 4.5, 21.562], [5.514, 7.484, 21.489], [1.535, 3.497, 21.587], [4.581, 2.489, 22.985], [0.518, 6.504, 22.915], [6.513, 0.4, 24.248], [2.552, 4.508, 24.37], [3.668, 7.559, 24.29], [7.489, 3.48, 24.237], [5.474, 5.462, 24.272], [1.66, 1.583, 24.226]]}, "structure_relaxed_in_r2scan": {"lattice_angstrom": [[8.024, 0.0, 0.0], [0.0, 8.024, 0.0], [0.488, -2.053, 40.841]], "species": ["Zr", "Zr", "Au", "Zr", "Au", "Zr", "Zr", "Zr", "P", "Zr", "P", "In", "P", "P", "P", "Zr", "Zr", "In", "In", "In", "P", "P", "P", "P", "Al", "Al", "Al", "Al", "P", "P", "P", "P", "In", "In", "In", "In", "P", "P", "P", "P", "Al", "Al", "Al", "Al", "P", "P", "P", "P", "In", "In", "In", "In", "P", "P", "P", "P", "Al", "Al", "Al", "Al", "P", "P", "P", "P", "In", "In", "In", "In", "P", "P", "P", "P", "Al", "Al", "Zr", "Al", "P", "P", "P", "P", "Zr", "Zr", "Zr", "Zr", "Zr", "Zr", "Au", "Au", "Zr", "Zr", "Zr", "Zr", "Au", "Au", "Zr", "Zr", "Zr", "Zr", "Au", "Au", "Zr", "Zr", "Zr", "Zr", "Zr", "Zr", "Zr", "Zr", "Au", "Au", "Zr", "Zr", "Zr", "Zr", "Au", "Au", "Zr", "Zr", "Zr", "Zr"], "cartesian_positions_angstrom": [[8.058, 0.493, -15.167], [4.062, 4.664, -14.807], [1.949, 2.612, -14.199], [6.983, 3.387, -14.213], [6.292, 6.559, -14.015], [2.769, 7.64, -13.733], [0.914, 5.522, -13.749], [5.112, 1.204, -13.556], [4.458, 6.175, -12.438], [0.24, 1.112, -12.225], [2.904, 1.806, -12.08], [4.887, 3.686, -11.944], [7.853, 3.859, -11.839], [1.345, 6.884, -11.528], [6.054, 0.537, -11.128], [6.67, 5.988, -10.795], [3.682, 7.888, -10.518], [1.923, 2.727, -9.779], [6.023, 2.635, -9.561], [2.007, 5.445, -9.459], [4.336, 6.078, -8.492], [7.82, 5.992, -8.327], [3.908, 1.89, -8.276], [8.044, 2.039, -8.192], [4.016, 4.03, -7.072], [8.019, 7.978, -7.025], [4.05, 7.937, -6.972], [7.992, 4.052, -6.933], [6.044, 0.001, -5.678], [5.97, 4.007, -5.686], [2.009, -0.026, -5.714], [2.027, 4.043, -5.716], [6.018, 6.018, -4.14], [6.018, 2.006, -4.14], [2.006, 6.018, -4.14], [2.006, 2.006, -4.14], [0.0, 6.018, -2.588], [0.0, 2.006, -2.588], [4.012, 6.018, -2.588], [4.012, 2.006, -2.588], [0.0, 0.0, -1.294], [8.024, 4.012, -1.294], [4.012, 8.024, -1.294], [4.012, 4.012, -1.294], [6.018, 0.0, 0.0], [6.018, 4.012, 0.0], [2.006, 0.0, 0.0], [2.006, 4.012, 0.0], [6.018, 6.018, 1.552], [6.018, 2.006, 1.552], [2.006, 6.018, 1.552], [2.006, 2.006, 1.552], [0.0, 6.018, 3.104], [0.0, 2.006, 3.104], [4.012, 6.018, 3.104], [4.012, 2.006, 3.104], [0.0, 0.0, 4.398], [8.024, 4.012, 4.398], [4.012, 8.024, 4.398], [4.012, 4.012, 4.398], [6.027, 0.017, 5.695], [6.037, 4.031, 5.691], [1.995, 0.024, 5.702], [1.984, 3.944, 5.714], [1.92, 6.0, 7.186], [6.165, 6.038, 7.254], [5.997, 2.034, 7.25], [2.01, 1.967, 7.368], [4.02, 5.877, 8.535], [7.942, 1.89, 8.867], [4.055, 2.141, 8.874], [0.066, 6.135, 8.918], [4.076, 7.97, 9.547], [7.954, 3.992, 9.831], [3.715, 5.524, 11.065], [7.472, 1.224, 11.162], [2.393, 7.896, 11.283], [6.014, 4.187, 11.277], [5.623, 7.602, 11.466], [1.774, 3.709, 11.506], [4.187, 2.234, 11.664], [0.268, 6.352, 11.695], [7.576, 3.495, 13.301], [1.54, 1.46, 13.268], [5.654, 5.566, 13.533], [3.587, 7.552, 13.6], [2.613, 4.577, 13.696], [6.56, 0.553, 13.711], [4.494, 2.499, 14.77], [0.5, 6.483, 14.757], [7.574, 1.5, 16.155], [3.507, 5.457, 16.224], [2.502, 0.479, 16.172], [6.54, 4.458, 16.152], [5.562, 7.515, 16.256], [1.501, 3.463, 16.209], [4.506, 2.467, 17.526], [0.509, 6.488, 17.519], [6.55, 0.483, 18.878], [2.517, 4.484, 18.89], [3.496, 7.487, 18.86], [7.522, 3.471, 18.894], [5.536, 5.449, 18.862], [1.498, 1.47, 18.908], [4.517, 2.464, 20.271], [0.52, 6.49, 20.249], [7.528, 1.478, 21.621], [3.53, 5.476, 21.597], [2.546, 0.472, 21.581], [6.526, 4.5, 21.587], [5.527, 7.486, 21.505], [1.54, 3.511, 21.602], [4.6, 2.523, 23.032], [0.55, 6.512, 22.964], [6.534, 0.405, 24.197], [2.551, 4.506, 24.356], [3.662, 7.556, 24.257], [7.517, 3.546, 24.241], [5.501, 5.531, 24.268], [1.704, 1.598, 24.215]]}}], "notes_on_the_results": {"notes": ["in cell 1 the two interfaces together are rich in the semiconductor's anions, as the search could choose among a face's endings and add atoms; a real contact with fewer to draw on could have another barrier", "in its cell the two crystals have mixed, so the interface isn't abrupt: the barrier there is that of the mixed layer found, and not of the contact's own crystal and face, and the interface energy includes the heat of that reaction, as far as this thin cell and short search let it go", "the search could add or remove atoms at the chemical potentials given, as if from a reservoir, and the interface energy includes what that gained; had the two crystals been their only source, with pure elements left over or the alloy's proportions shifted, the same cells would give −0.20 J/m², or less if those elements reacted in turn", "along (001) this ordered alloy is a stack of pure planes, and the search tried only three of each face's four endings, so which parent compound's layer meets the contact, and a surplus of up to a plane, may come from that limit or from only a slight preference"]}, "run_times": ["structure search with the learned potential PET-MAD (120 atoms): 566 s on 16 vCPUs (AMD EPYC).", "r²SCAN relaxation in our DFT code (120 atoms): 193 s on 16 vCPUs (AMD EPYC).", "r²SCAN single point in our DFT code (120 atoms): 574 s on 16 vCPUs (AMD EPYC)."]}